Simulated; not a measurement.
{"formula": "Sc3Pd12In", "space_group": "P4/mmm", "property": "plasma frequency and Fermi velocity", "method": {"name": "r²SCAN", "program": "The DFT code and BoltzTraP2 26.3.1", "known_error": "In our tests on 28 metals, its plasma frequencies missed the measured ones by 13% in the median and were mostly too high, most of all in the magnets Fe and FeSn, at 1.7 and 2.6 times the measured."}, "notes": ["BoltzTraP2 interpolated the bands from 3570 irreducible k-points. The sums over the Fermi surface are at 300 K, without spin–orbit coupling. The plasma frequency is Drude's, unscreened. All electrons are taken to have one mean free path λ, which isn't calculated. Correlations that make electrons heavier are left out."], "structure": {"cell": {"a": 3.978, "c": 15.944}, "sites": [["Sc", "1a", 0, 0, 0], ["Sc", "2g", 0, 0, 0.2496], ["Pd", "1c", 0.5, 0.5, 0], ["Pd", "1d", 0.5, 0.5, 0.5], ["Pd", "2h", 0.5, 0.5, 0.2484], ["Pd", "4i", 0, 0.5, 0.1241], ["Pd", "4i", 0, 0.5, 0.3728], ["In", "1b", 0, 0, 0.5]], "relaxed_in": "r²SCAN", "starting_structure": "a calculated one from the Alexandria database"}, "values": {"plasma_frequency_eV": 3.91, "rms_fermi_velocity_1e5_m_per_s": 3.78, "resistivity_times_mean_free_path_1e-16_ohm_m2": 14.0, "lowest_plasma_frequency_eV": 3.16, "highest_plasma_frequency_eV": 4.24, "resistivity_times_mean_free_path_along_best_axis_1e-16_ohm_m2": 12.3, "resistivity_times_mean_free_path_along_worst_axis_1e-16_ohm_m2": 19.3}, "ground_state": {"method": "r²SCAN", "program": "dft", "energy_above_hull_meV_per_atom": 3, "magnetic_order": "none"}, "notes_on_the_results": {"notes": ["The plasma frequency is 4.24 eV in the ab plane and 3.16 along c, with a root mean square of 3.91. On their own k-mesh, these sums have 0.64 states per eV and atom at the Fermi level.", "The resistivity times λ is 12.3 × 10⁻¹⁶ Ω m² in the ab plane and 19.3 along c, with a harmonic mean of 14.0."]}, "run_times": {"this_property": ["r²SCAN single point with band energies, 18 runs (16 atoms, 196 k-points): from 7 s (bands at 40 k-points) to 86 s (bands at 595 k-points) on 16 vCPUs, summing to 12 min.", "BoltzTraP2, band interpolation and Boltzmann transport, 5 runs (16 atoms): from 5 s (12 bands, 40 irreducible k-points) to 19 s (12 bands, 1,309 irreducible k-points) on 4 vCPUs (AMD EPYC), summing to 43 s.", "BoltzTraP2, band interpolation and Boltzmann transport (16 atoms, 11 bands, 3,570 irreducible k-points): 87 s on 32 vCPUs (AMD EPYC).", "Together these used 4.1 vCPU-hours."]}}